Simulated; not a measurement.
{"formula": "BaInCrF6", "space_group": "P3m1", "property": "Bader charges", "method": {"name": "r²SCAN+U (U = 1 eV on Cr), with Bader's analysis of the density", "program": "our DFT code", "known_error": "In our tests on over 100 crystals, our DFT code's and VASP's mean charges of an element differed by 0.01 e in the median, and by about 0.3 e at most, in perchlorates, where our DFT code's match a calculation with all the electrons."}, "notes": ["A Bader charge is not an oxidation state: in a salt it's usually smaller, and in an alloy it also counts how the atoms share the space.", "Our own script averages the atoms' charges, and gives any maximum of the density on a bond between two like atoms of a non-metal or metalloid to those atoms.", "The remaining notes are on the crystal's structure and ground state.", "In our tests on five chlorides and bromides, the gap in r²SCAN with a U was up to 1.5 eV too narrow. We have tested no fluoride, whose gap may be several eV too narrow.", "r²SCAN+U can choose the wrong magnetic order, or give one to a crystal that really has none."], "caution": "The crystal's structure or ground state is in some doubt; see the notes after the results.", "structure": {"cell": {"a": 5.759, "c": 4.664}, "sites": [["Ba", "1a", 0, 0, 0], ["In", "1b", "1/3", "2/3", 0.4642], ["Cr", "1c", "2/3", "1/3", 0.6825], ["F", "3d", 0.5083, 0.4917, 0.9132], ["F", "3d", 0.8323, 0.1677, 0.4713]], "relaxed_in": "r²SCAN+U (U = 1 eV on Cr)", "starting_structure": "a calculated one from the Alexandria database"}, "values": {"mean_charges_e": {"Ba": 1.76, "In": 0.95, "Cr": 2.03, "F": -0.79}, "mean_basin_volumes_Å3": {"Ba": 23.3, "In": 23.1, "Cr": 7.5, "F": 13.3}}, "ground_state": {"method": "r²SCAN+U", "program": "our DFT code", "energy_above_hull_meV_per_atom": 44, "magnetic_order": "ferromagnetic", "kind_of_order_is_decided_in_this_method": false}, "notes_on_the_results": {"notes": ["The remaining notes are on the crystal's structure and ground state.", "The magnetic order is undecided, since the lowest states are too close to rank with confidence.", "The gap depends on the order: in r²SCAN+U and on the same k-points, another state, with opposed spins and no net moment, has a gap that is 0.14 eV wider."]}, "run_times": {"this_property": ["Our DFT code, r²SCAN+U single point with Bader charges (9 atoms, 384 k-points, spin-polarised): 56 s on 4 vCPUs (AMD EPYC)."]}}